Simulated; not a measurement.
{"formula": "C4H7CdIN2OS2", "space_group": "P2_1/c", "property": "electric field gradients and quadrupole couplings", "method": {"name": "r²SCAN+rVV10", "program": "dft", "known_error": "In our tests on 74 crystals, 83 quadrupole couplings of various elements lay typically 10% from the measured ones, and within 25% four times in five, though small ones can be far off."}, "notes": ["The gradients are for atoms at rest. Vzz is the tensor's principal value of largest size. A coupling is the size of eQVzz/h, for the isotope's tabulated quadrupole moment Q (Stone, IAEA, INDC(NDS)-0833, 2021). A site's number counts its element's sites in the structure's order.", "Spin–orbit coupling is left out, which can move the gradients at and beside I. In our tests it moved some heavy elements' by next to nothing, and Bi's in Bi₂Se₃ by over half.", "Our tests had no ²H, and no ¹⁴N in a molecule. Where water or a CH₃, NH₃ or NH₄ group turns, a measured coupling is an average, and can be far smaller.", "The remaining notes are on the crystal's structure and ground state.", "The gap in r²SCAN+rVV10 is typically 20 to 30% too narrow, by our tests.", "With spin–orbit coupling a gap in r²SCAN+rVV10 is usually too narrow, so it needn't be nearer the real one than the gap without."], "caution": "Some of these results are doubtful; see the notes after them.", "values": {"sites": {"Cd": {"Vzz_1e21_V_per_m2": -9.74, "asymmetry": 0.23}, "C1": {"Vzz_1e21_V_per_m2": 5.52, "asymmetry": 0.05}, "C2": {"Vzz_1e21_V_per_m2": -2.51, "asymmetry": 0.94}, "C3": {"Vzz_1e21_V_per_m2": 0.82, "asymmetry": 0.38}, "C4": {"Vzz_1e21_V_per_m2": -3.12, "asymmetry": 0.01}, "O": {"Vzz_1e21_V_per_m2": 15.9, "asymmetry": 0.45, "isotope": "17O", "quadrupole_coupling_size_MHz": 9.82, "highest_NQR_line_MHz": 2.84}, "N1": {"Vzz_1e21_V_per_m2": -3.32, "asymmetry": 0.12, "isotope": "14N", "quadrupole_coupling_size_MHz": 1.64, "highest_NQR_line_MHz": 1.28}, "N2": {"Vzz_1e21_V_per_m2": -6.86, "asymmetry": 0.36, "isotope": "14N", "quadrupole_coupling_size_MHz": 3.39, "highest_NQR_line_MHz": 2.85}, "H1": {"Vzz_1e21_V_per_m2": 2.77, "asymmetry": 0.03, "isotope": "2H", "quadrupole_coupling_size_MHz": 0.191, "highest_NQR_line_MHz": 0.145}, "H2": {"Vzz_1e21_V_per_m2": 2.63, "asymmetry": 0.09, "isotope": "2H", "quadrupole_coupling_size_MHz": 0.182, "highest_NQR_line_MHz": 0.14}, "H3": {"Vzz_1e21_V_per_m2": 3.52, "asymmetry": 0.16, "isotope": "2H", "quadrupole_coupling_size_MHz": 0.243, "highest_NQR_line_MHz": 0.192}, "H4": {"Vzz_1e21_V_per_m2": 2.65, "asymmetry": 0.08, "isotope": "2H", "quadrupole_coupling_size_MHz": 0.183, "highest_NQR_line_MHz": 0.141}, "H5": {"Vzz_1e21_V_per_m2": 2.84, "asymmetry": 0.02, "isotope": "2H", "quadrupole_coupling_size_MHz": 0.196, "highest_NQR_line_MHz": 0.148}, "H6": {"Vzz_1e21_V_per_m2": 3.35, "asymmetry": 0.18, "isotope": "2H", "quadrupole_coupling_size_MHz": 0.232, "highest_NQR_line_MHz": 0.184}, "H7": {"Vzz_1e21_V_per_m2": 2.8, "asymmetry": 0.03, "isotope": "2H", "quadrupole_coupling_size_MHz": 0.193, "highest_NQR_line_MHz": 0.146}, "S1": {"Vzz_1e21_V_per_m2": 19.6, "asymmetry": 0.27, "isotope": "33S", "quadrupole_coupling_size_MHz": 32.9, "highest_NQR_line_MHz": 16.7}, "S2": {"Vzz_1e21_V_per_m2": 21.2, "asymmetry": 0.1, "isotope": "33S", "quadrupole_coupling_size_MHz": 35.6, "highest_NQR_line_MHz": 17.8}, "I": {"Vzz_1e21_V_per_m2": -22.0, "asymmetry": 0.35, "Vzz_axis": "at 29° to the line to its nearest atom, an H", "isotope": "127I", "quadrupole_coupling_size_MHz": 365, "highest_NQR_line_MHz": 107}}}, "structure": {"cell": {"a": 4.149, "b": 19.892, "c": 12.145, "beta": 97.46}, "sites": [["Cd", "4e", 0.2418, 0.1217, 0.3648], ["C", "4e", 0.0649, 0.6132, 0.5849], ["C", "4e", 0.1967, 0.1994, 0.8202], ["C", "4e", 0.2183, 0.5466, 0.6178], ["C", "4e", 0.2222, 0.5446, 0.9203], ["O", "4e", 0.0873, 0.1372, 0.821], ["N", "4e", 0.2102, 0.0111, 0.3898], ["N", "4e", 0.3322, 0.2132, 0.7303], ["H", "4e", 0.0392, 0.5106, 0.6401], ["H", "4e", 0.1244, 0.1094, 0.9864], ["H", "4e", 0.3347, 0.1778, 0.6705], ["H", "4e", 0.241, 0.6508, 0.5656], ["H", "4e", 0.3257, 0.5264, 0.5473], ["H", "4e", 0.4299, 0.2409, 0.2189], ["H", "4e", 0.4097, 0.5516, 0.6878], ["S", "4e", 0.1672, 0.2463, 0.4262], ["S", "4e", 0.2372, 0.6231, 0.9617], ["I", "4e", 0.3327, 0.6227, 0.3062]], "relaxed_in": "r²SCAN+rVV10", "starting_structure": "a measured one from the Crystallography Open Database"}, "ground_state": {"method": "r²SCAN+rVV10", "program": "dft", "energy_above_hull_meV_per_atom": 207, "magnetic_order": "none"}, "notes_on_the_results": {"notes": ["By Löwdin's projections, I's p orbital along the axis of Vzz holds 1.93 electrons, and the two across it 1.83 each on average. These counts move charge from anions to cations, so they compare only between sites with like neighbours, and to about 0.03 electron. In our tests an imbalance of under 0.2 electron followed the gradient poorly.", "Where the asymmetry is near 1, Vzz's sign and axis say little.", "The remaining notes are on the crystal's structure and ground state.", "The crystal's relaxation moved far from the starting structure.", "Its volume ends 5% smaller than in the measured structure from which it began. The calculation leaves out thermal and zero-point expansion.", "The ground state's band edges weren't searched for again with spin–orbit coupling, so its gap with that may be too wide."]}, "run_times": {"this_property": ["r²SCAN+rVV10 single point with electric field gradients (72 atoms, 42 k-points): 69 s on 16 vCPUs (AMD EPYC).", "r²SCAN+rVV10 single point (72 atoms, 42 k-points): 75 s on 16 vCPUs (AMD EPYC).", "Together these used 38 vCPU-minutes."]}}